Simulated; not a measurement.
{"formula": "CaLaCo", "space_group": "Cmcm", "property": "altermagnetism and spin splitting", "method": {"name": "r²SCAN", "program": "dft", "known_error": "Its classing of a given order agreed with a second analysis for all 137 antiferromagnets in our tests, so it is as sure as the calculated order and structure."}, "notes": ["The remaining notes are on the crystal's structure and ground state.", "r²SCAN puts the magnetic metals Cr, Fe and Co too low in energy beside many of their compounds, so one that has been made can seem unstable, most of all where that element is among its competing phases.", "r²SCAN can give a metal moments that are too large, or that the real one lacks, and can choose the wrong order."], "caution": "The crystal's structure or ground state is in some doubt; see the notes after the results.", "structure": {"cell": {"a": 4.071, "b": 23.043, "c": 4.008}, "sites": [["Ca", "4c", 0, 0.1926, 0.25], ["La", "4c", 0, 0.4283, 0.25], ["Co", "4c", 0, 0.0226, 0.25]], "relaxed_in": "r²SCAN", "starting_structure": "a calculated one from the Alexandria database"}, "values": {"is_altermagnet": false, "largest_spin_moment_within_a_sphere_μB": 1.56}, "ground_state": {"method": "r²SCAN", "program": "dft", "energy_above_hull_meV_per_atom": 73, "magnetic_order": "antiferromagnetic"}, "notes_on_the_results": {"notes": ["In the calculated order, spins are parallel out to 4.01 Å, and opposed in all of the Co–Co pairs at 4.07 Å and in all at 4.66 Å. The real crystal's pattern can be another.", "It isn't an altermagnet, since a translation takes one spin's atoms to the other's, which makes the two spins' bands the same at every k-point. None of the orders that were searched is one.", "The remaining notes are on the crystal's structure and ground state.", "Another structure of this formula, one built by analogy with a form of NaLaCo, in space group P-3m1, lies 51 meV per atom below the crystal.", "In its magnetic order, a distortion strains the crystal by up to 0.4%, which is averaged out in the structure that is given."]}}